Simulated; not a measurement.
{"formula": "RbKPbO3", "space_group": "C2/c", "property": "refractive index and optical absorption", "method": {"name": "r²SCAN by independent particles, moved to HSE06's gap, without excitons, local fields, phonons or spin–orbit coupling", "program": "dft", "known_error": "In our tests on 54 crystals with direct gaps over 1.2 eV, it missed the refractive index measured below the gap by 3% on average, while Abbe numbers were about a quarter too high, and absorption near the edge was often only half the measured."}, "notes": ["If p, d or f levels of Pb form a band edge, spin–orbit coupling mixes them, which can brighten a weak or forbidden transition, though not one that parity forbids, and can shrink the spread between polarisations.", "The onsets share the error of HSE06's gap. In our tests on 150 semiconductors to which it gave 1 to 4 eV, HSE06 missed the measured gap by 0.3 eV on average, and was up to about 1 eV too narrow in ionic ones.", "The remaining notes are on the crystal's structure and ground state.", "The gap in r²SCAN is typically 20 to 30% too narrow, by our tests."], "values": {"refractive_index_at_long_wavelengths": 1.85, "electronic_permittivity": 3.42, "refractive_index_at_589_nm": 1.92, "refractive_index_at_589_nm_by_polarisation": {"perpendicular to the bc plane": 1.84, "along c": 1.93, "along b": 1.99}, "birefringence_at_long_wavelengths": 0.132, "birefringence_at_589_nm": 0.151, "abbe_number": 13, "onset_of_direct_absorption_at_1_per_μm_eV": 3.01, "onset_above_band_gap_eV": 0.11, "onset_of_direct_absorption_at_10_per_μm_eV": 3.68, "direct_absorption_at_589_nm_per_μm": 0, "efficiency_of_an_ideal_solar_cell_0.5_μm_thick_by_direct_absorption_percent": 4.5}, "structure": {"cell": {"a": 6.385, "b": 12.676, "c": 5.994, "beta": 102.37}, "sites": [["Rb", "4e", 0, 0.2499, 0.25], ["K", "4e", 0, 0.5838, 0.25], ["Pb", "4e", 0, 0.9433, 0.25], ["O", "4e", 0, 0.7829, 0.25], ["O", "8f", 0.2061, 0.0421, 0.4908]], "relaxed_in": "r²SCAN", "starting_structure": "a calculated one from the Alexandria database"}, "ground_state": {"method": "r²SCAN", "program": "dft", "energy_above_hull_meV_per_atom": 10, "magnetic_order": "none"}, "notes_on_the_results": {"notes": ["Every transition is moved up by 1.04 eV, which makes the least direct gap 2.90 eV, as in HSE06. That is also its band gap, to within 0.02 eV.", "The transition across r²SCAN's least direct gap, at Γ, is weak: its Kane energy 2|p|²/m is 0.39 eV, as a mean over polarisations. No transition at that point up to 3.0 eV higher has a mean Kane energy of 1 eV.", "Some polarisation reaches 1 per μm at 2.91 eV, and at 3.25 eV all of them do, a spread of 0.33 eV. The first polarisation lies nearly perpendicular to the ab plane and the last along b, 90° apart.", "Up to 10 eV, the mean ε₂, smoothed by 0.1 eV, has 6 peaks, of which the lowest in energy and the most prominent are 2.5 at 4.5 eV, 2.5 at 5.8 eV, 2.7 at 7.3 eV and 2.2 at 8.1 eV.", "Sunlight (AM1.5G) offers 2.5 mA/cm² above the band gap of 2.89 eV, of which a film 500 nm thick on a mirror, with no reflection at its front, absorbs 1.9. With only the radiative loss of a perfect absorber with that gap, a film's efficiency would be 4.5%."]}, "run_times": {"this_property": ["HSE06 single point with band energies (12 atoms, 45 k-points, bands at 6 k-points): 10 s on 16 vCPUs (AMD EPYC).", "r²SCAN single point with independent-particle optics (12 atoms, 80 k-points, 97 bands, k·p interpolation between the k-points): 82 s on 4 vCPUs (Intel Xeon).", "r²SCAN single point with independent-particle optics (12 atoms, 80 k-points, 1 k-point for the optics, 20 empty bands): 24 s on 4 vCPUs (Intel Xeon).", "Together these used 9.7 vCPU-minutes."]}}